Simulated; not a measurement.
{"molecule": "ZrCl4", "what": "The cross section and rate for the ionisation of zirconium tetrachloride by electrons, with its polarisability, in the gas", "formula": "Cl4Zr", "about": "Each species is calculated as one molecule in vacuum, in its lowest form found. Molecules are chosen to fill series, and some have never been made.", "series": ["The ions of MCl4, in the gas", "The ions of ZrCl3X, in the gas", "The ions of ZrX4, in the gas", "The ions of ZrCp₄₋ₙClₙ, in the gas", "The ions of ZrH₄₋ₙClₙ, in the gas", "The ions of ZrMe₄₋ₙClₙ, in the gas", "The ions of ZrEt₄₋ₙClₙ, in the gas", "The ions of Zr(vinyl)₄₋ₙClₙ, in the gas", "The ions of Zr(SiH3)₄₋ₙClₙ, in the gas", "The ions of ZrF₄₋ₙClₙ, in the gas", "The ions of ZrClₙ, in the gas", "The ions of ZrCl₄₋ₙBrₙ, in the gas", "The ions of ZrCl₄₋ₙIₙ, in the gas", "The ions of ZrCl₄₋ₙ(NCO)ₙ, in the gas", "The ions of ZrCl₄₋ₙ(NH2)ₙ, in the gas", "The ions of ZrCl₄₋ₙ(NHMe)ₙ, in the gas", "The ions of ZrCl₄₋ₙ(NMe2)ₙ, in the gas", "The ions of ZrCl₄₋ₙ(NEtMe)ₙ, in the gas", "The ions of ZrCl₄₋ₙ(NEt2)ₙ, in the gas", "The ions of ZrCl₄₋ₙ(OH)ₙ, in the gas", "The ions of ZrCl₄₋ₙ(OMe)ₙ, in the gas", "The ions of ZrCl₄₋ₙ(OEt)ₙ, in the gas", "The ions of ZrCl₄₋ₙ(OiPr)ₙ, in the gas", "The ions of ZrCl₄₋ₙ(OtBu)ₙ, in the gas", "The ions of ZrCl₄₋ₙ(SMe)ₙ, in the gas"], "method": {"structure": "The lowest form found of the neutral, a singlet, from starts that the learned potential OrbMol-v2 proposed. It was relaxed in ωB97X-D3(BJ), in PySCF.", "cross_section": "The binary-encounter-Bethe (BEB) model of Kim and Rudd (Phys. Rev. A 50, 3954), a formula with no fitted constant, on the binding and kinetic energies of Hartree–Fock orbitals from PySCF 2.15.1. Those are in def2-TZVP. The level with the largest share (95%) of the orbital that ωB97X-D3(BJ)'s ion lacks is moved to ωB97M-V's vertical ionisation energy, as is any that lies above that, and the others keep Hartree–Fock's energies, which are often too deep. The rates depend strongly on those levels, so they're rougher than the peak. It's the total over all the ions that a collision gives, but leaves out excitation followed by autoionisation. Orbitals of like energies are listed together. Atoms beyond Ne have that basis uncontracted, and SBKJC core potentials, after Huo and Kim (Chem. Phys. Lett. 319, 576). Ionisation from those cores is left out.", "on_G₀W₀'s_levels": "The same sum, on ωB97X-D3(BJ)'s orbitals in that basis, with their binding energies from PySCF's G₀W₀ (density-fitted, by analytic continuation), and with no level moved. Each estimates a band of the photoelectron spectrum, without spin–orbit coupling, though beyond about 20 eV a real band often breaks up into satellites. Levels that DFT puts deeper than 40 eV only keep DFT's energies, and are marked so. A level's make-up is Löwdin's, in the free atoms' orbitals.", "dipole_and_polarisability": "ωB97M-V without its VV10 term, in PySCF, with all electrons in x2c-TZVPPall and diffuse functions. The polarisability is the electronic part alone, from the dipole in small static fields."}, "checks_against_measurements": ["On 1 measured peak cross section of a transition metal's compound, BEB on Hartree–Fock's levels is off by 0.30 Å² (2.0%), but that is too few to judge. BEB on G₀W₀'s levels is off by 9.7%.", "The rates, and the cross sections away from the peak, aren't checked.", "On 23 measured first photoelectron bands of transition metals' compounds (mostly closed shells), G₀W₀ is off by a mean of 0.25 eV (2.6%) and at most 0.7 eV, which passes the limit of 5% that was set beforehand. Their deeper levels aren't checked.", "On 16 measured polarisabilities (of hydrides, halides, three metallocenes and OsO4), ωB97M-V is off by a mean of 0.31 Å³ (3.6%), which passes the limit of 6% that was set beforehand, as do its trends. It had no case like this one, so this counts as unchecked."], "vertical_ionisation_energy_eV": {"ωB97M-V": 11.99, "PBE0-D3(BJ)": 11.48, "r²SCAN-D4": 11.17, "B2GP-PLYP-D3(BJ)": 11.8, "CCSD(T)": 12.01}, "Hartree–Fock_orbitals_[binding_eV,kinetic_eV,electrons]": [[13.0, 23.7, 6, "moved to the ionisation energy"], [13.7, 22.5, 6], [14.2, 21.6, 4], [14.7, 26.4, 6], [14.9, 23.6, 2], [29.6, 16.7, 6], [30.0, 14.9, 2], [44.5, 40.3, 6], [71.9, 27.8, 2]], "BEB_cross_section_Å²": {"12 eV": 0.00365, "15 eV": 1.35, "20 eV": 5.46, "30 eV": 10.5, "50 eV": 14.6, "70 eV": 15.4, "100 eV": 14.9, "200 eV": 11.7, "500 eV": 6.76, "1000 eV": 4.07}, "its_peak": {"eV": 72, "Å²": 15.4}, "BEB_rate_coefficient_for_Maxwellian_electrons_m³_per_s": {"kT = 2 eV": {"value": 1.9e-16, "with_the_methods'_highest_and_lowest_ionisation_energies": [1.9e-16, 2.7e-16]}, "kT = 3 eV": {"value": 2.2e-15, "with_the_methods'_highest_and_lowest_ionisation_energies": [2.2e-15, 2.7e-15]}, "kT = 5 eV": {"value": 1.8e-14, "with_the_methods'_highest_and_lowest_ionisation_energies": [1.8e-14, 2e-14]}, "kT = 10 eV": {"value": 1e-13, "with_the_methods'_highest_and_lowest_ionisation_energies": [1e-13, 1.1e-13]}}, "on_G₀W₀'s_levels": {"G₀W₀_levels_[binding_eV,kinetic_eV,electrons,make-up]": [[12.1, 24.1, 6, "100% Cl 3p"], [12.8, 22.9, 6, "97% Cl 3p"], [13.3, 22.0, 4, "79% Cl 3p, 21% Zr 4d"], [13.6, 26.8, 6, "78% Cl 3p"], [13.8, 23.6, 2, "89% Cl 3p"], [24.8, 16.6, 6, "91% Cl 3s"], [25.1, 15.0, 2, "85% Cl 3s"], [39.1, 40.2, 6, "97% Zr 4p"], [63.2, 27.9, 2, "98% Zr 4s", "DFT's"]], "BEB_cross_section_Å²": {"15 eV": 2.07, "20 eV": 6.54, "30 eV": 12.2, "50 eV": 16.5, "70 eV": 17.3, "100 eV": 16.6, "200 eV": 12.8, "500 eV": 7.38, "1000 eV": 4.43}, "its_peak": {"eV": 70, "Å²": 17.3}, "BEB_rate_coefficient_for_Maxwellian_electrons_m³_per_s": {"kT = 2 eV": 2.5e-16, "kT = 3 eV": 2.7e-15, "kT = 5 eV": 2.1e-14, "kT = 10 eV": 1.2e-13}, "agreement": "Its first level, at 12.14 eV, is 1% above ωB97M-V's vertical ionisation energy without its spin–orbit shift. Its peak is 12% above that on Hartree–Fock's levels, and its rate at kT = 3 eV is 26% above theirs."}, "in_ωB97M-V": {"dipole_moment_D": 0.01, "mean_polarisability_Å³": 14.3}, "atoms_in_ωB97X-D3(BJ)_Å": "Zr 0.000 0.000 0.000; Cl 0.552 -2.242 0.124; Cl 0.096 0.697 -2.202; Cl 1.496 1.232 1.261; Cl -2.141 0.314 0.815", "run_times": ["ωB97X-D3(BJ) relaxations of a neutral species, with its vibrations, and its single points in four functionals and with spin–orbit coupling, and its ions at that structure, its Hartree–Fock orbitals and its dipole in small fields, in PySCF (5 atoms): 397 s on 8 vCPUs (AMD EPYC).", "ωB97X-D3(BJ) single points of a neutral and its cation, with the neutral's Hartree–Fock orbitals and G0W0 levels, in PySCF (5 atoms): 87 s on 4 vCPUs (Intel Xeon)."]}